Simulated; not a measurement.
{"formula": "Ag2ZnGeS4", "space_group": "I-4", "property": "doping limits", "method": {"name": "r²SCAN supercells of the charged native defects, at one k-point, corrected for their size, and set against HSE06's band edges", "program": "VASP 6.6.1, with our DFT code for the band edges and the permittivity, and pydefect 0.10.1 for the correction", "known_error": "Where two crystals' limits differed by 0.75 eV or more, the one with the lower value had reached the higher measured carrier density in 26 of 26 p-type pairs, mostly against three oxides, and 36 of 47 n-type ones, and in wide gaps the limits can be too hopeful by 0.7 eV or more."}, "notes": ["The limits are from vacancies of Ag, Zn, Ge and S; interstitial Ag, Zn, Ge and S; the antisites S on Ag, S on Zn, S on Ge, Ag on S, Zn on S, Zn on Ag, Ge on Ag, Ge on Zn, Ag on Zn, Zn on Ge and Ge on S. Net charges are in brackets, with any spin. With its electrons paired, each is taken at its usual charges, or, if it has none, at growing charges of both signs, up to one that is too great for it, and beyond 4 only as far as its ions' full charges lead. Unpaired electrons are tried where one of those states has a level for them. A listed state needn't be the defect's stable one anywhere in the gap, and at a high charge may include carriers that the host traps beside it. The supercell has 48 atoms, and its images lie 10.5 Å apart. There, at one mean-value k-point, away from Γ, VASP relaxed 71 defect structures with PBEsol, and then, with r²SCAN, each defect's best at each charge that it held. A relaxation stops, often at its first step in the second functional, once it is predicted to gain under 4 meV more in the first or 8 meV in the second, and that gain is counted. One that runs out of steps may have up to 50 meV left. The size correction (after Kumagai and Oba) uses a static permittivity of 9.1 to 9.2 by axis.", "A limit is the Fermi level at which the first of these native defects costs nothing, and says nothing of whether a dopant dissolves or is shallow.", "The remaining notes are on the crystal's structure and ground state.", "r²SCAN puts Cu's and Ag's filled d levels too high, so such a compound's gap is typically 0.6 to 1.1 eV too narrow, and can close."], "structure": {"cell": {"a": 5.743, "c": 10.414}, "sites": [["Ag", "2a", 0, 0, 0], ["Ag", "2c", 0, 0.5, 0.25], ["Zn", "2b", 0, 0, 0.5], ["Ge", "2d", 0, 0.5, 0.75], ["S", "8g", 0.2101, 0.2598, 0.6275]], "relaxed_in": "r²SCAN", "starting_structure": "a calculated one from the Materials Project"}, "values": {"host_band_gap_eV": 2.16, "p_type_limit_above_valence_band_eV": 0.2, "n_type_limit_below_conduction_band_eV": 0.57, "growth_for_these_limits": "the best for each doping"}, "ground_state": {"method": "r²SCAN", "program": "our DFT code", "energy_above_hull_meV_per_atom": 0, "magnetic_order": "none"}, "notes_on_the_results": {"notes": ["Aligned by the mean electrostatic potential, HSE06's valence-band top lies 0.48 eV below r²SCAN's, and its conduction-band bottom 0.22 eV above r²SCAN's, whose gap is 1.45 eV with the supercell's settings. The chemical potentials are bounded by the crystal's competing phases, calculated in our DFT code with r²SCAN at 0 K. Any lower form of its own formula is ignored.", "p-type limit: 0.20 eV, counted from the valence-band top into the gap. With the Fermi level there, Zn on Ag (+) and Ge on Zn (2+) cost nothing. By HSE06's edges that is too near the edge to tell whether p-type doping is hindered. This is in the growth that favours p-type doping most, with chemical potentials, counted from the elements at 0 K, of −0.26 eV for Ag, −2.06 eV for Zn, −1.31 eV for Ge and 0.00 eV for S, in equilibrium with elemental S and solid Ag₈GeS₆ from the Materials Project.", "In that growth, with the Fermi level at the valence-band top, the formation energies, in the order in which the donors would pin it, are −0.20 eV for Zn on Ag (+), −0.39 eV for Ge on Zn (2+), 0.95 eV for Ge on Ag (3+), 0.85 eV for interstitial Zn (2+), 1.01 eV for the S vacancy (2+), 0.52 eV for interstitial Ag (+), 1.09 eV for Ge on Ag (2+, spin 1/2), 2.28 eV for interstitial Ge (4+), 0.64 eV for Ge on Zn (+, spin 1/2), 1.35 eV for S on Zn (2+), 2.27 eV for interstitial Ge (3+, spin 1/2), 1.65 eV for S on Ge (2+), 3.53 eV for Zn on S (4+), 0.92 eV for S on Ag (+), 1.89 eV for interstitial Ge (2+), 3.04 eV for Ag on S (3+), 3.47 eV for Zn on S (3+, spin 1/2), 1.16 eV for Ge on Ag (+), 1.37 eV for S on Zn (+, spin 1/2), 2.91 eV for Zn on S (2+), 1.56 eV for Ag on S (+), 1.90 eV for S on Ge (+, spin 1/2), 1.91 eV for the S vacancy (+, spin 1/2), 2.44 eV for interstitial Zn (+, spin 1/2), 3.50 eV for interstitial Ge (+, spin 1/2) and 3.73 eV for Zn on S (+, spin 1/2). Where a defect costs more at a greater charge, by these energies it never takes that charge with the Fermi level in the gap. Zn on Ag (+) has 4 S at 2.38 Å, where Ag had 4 S at 2.54 Å.", "n-type limit: 0.57 eV, counted from the conduction-band bottom into the gap. With the Fermi level there, the Ag vacancy (−) and Ag on Zn (−) cost nothing. This is in the growth that favours n-type doping most, with chemical potentials, counted from the elements at 0 K, of 0.00 eV for Ag, −1.44 eV for Zn, −0.34 eV for Ge and −0.53 eV for S, in equilibrium with elemental Ag and solid ZnS from the Materials Project.", "In that growth, with the Fermi level at the conduction-band bottom, the formation energies, in the order in which the acceptors would pin it, are −0.57 eV for the Ag vacancy (−), −0.57 eV for Ag on Zn (−), −0.72 eV for the Zn vacancy (2−), −0.29 eV for Zn on Ge (2−), 0.44 eV for the Zn vacancy (−, spin 1/2), 2.52 eV for the Ge vacancy (4−), 1.33 eV for the S vacancy (2−), 0.68 eV for Zn on Ge (−, spin 1/2), 2.33 eV for the Ge vacancy (3−, spin 1/2), 4.04 eV for Zn on S (4−), 2.07 eV for interstitial S (2−), 2.31 eV for Ge on S (2−), 1.33 eV for the S vacancy (−, spin 1/2), 3.13 eV for Zn on S (2−), 2.01 eV for Ge on S (−, spin 1/2), 2.19 eV for Ag on S (−), 2.45 eV for interstitial S (−, spin 1/2) and 3.62 eV for Zn on S (−, spin 1/2). Where a defect costs more at a greater charge, by these energies it never takes that charge with the Fermi level in the gap. Around the Ag vacancy (−), its 4 nearest S (at first 2.57 Å away) move about 0.1 Å inwards.", "S on Ag (3+), S on Ag (2+), S on Zn (4+), S on Zn (3+) and Ag on S (2+) are left out, since each doesn't hold that charge here, and takes electrons from the valence band or from distant atoms. Ag on S (3−), Ag on S (2−) and Zn on S (3−) are left out, since each doesn't hold that charge here, and gives electrons to the conduction band or to distant atoms. Whether a defect holds a charge was tested only in PBEsol or r²SCAN, so a state that is left out might be held with the Fermi level between r²SCAN's band edge and HSE06's. The p-type limit lies beyond r²SCAN's own band edge, so such a state could pin the Fermi level sooner. A hole or an electron in a wide orbital that is made of a band's own states is taken to move with that band's edge from r²SCAN to HSE06. The formation energies above include that change, which is 0.97 eV for Ag on S (3+) and 0.48 eV for Zn on S (3+, spin 1/2)."]}, "run_times": {"this_property": ["Our DFT code, r²SCAN single point (8 atoms, 4×4×4 k-mesh): 9 s on 4 vCPUs (Intel Xeon Platinum 8375C).", "Our DFT code, HSE06 single point with band energies (8 atoms, 5×5×5 k-mesh, bands at 2 k-points): 73 s on 16 vCPUs (AMD EPYC).", "Our DFT code, r²SCAN single point with band energies (8 atoms, 5×5×5 k-mesh, bands at 4 k-points): 8 s on 4 vCPUs (AMD EPYC).", "Our DFT code, r²SCAN DFPT Γ-point phonons, permittivity and Born charges with their ground state (8 atoms, 128 k-points, further k-points of its own for the field's response): 2.9 min on 4 vCPUs (Intel Xeon Platinum 8375C).", "pydefect, finite-size charge corrections, 115 runs: 1 to 4 s each on 4 vCPUs, summing to 4.1 min.", "Its runs, timed or not, include those on the perfect crystal, and any on an element, but not those behind its hull of competing phases."]}}